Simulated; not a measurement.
{"formula": "CuPdCl4", "space_group": "C2/m", "property": "orbital make-up of the electronic states", "method": {"name": "r²SCAN+U+rVV10 (U = 3 eV on Cu), with Löwdin's projections of the states", "program": "our DFT code", "known_error": "In our tests on eleven compounds of Cr to Ni, VASP's U, which acts on other orbitals than our DFT code's, gave the d states 1 to 9 points more of the valence edge, in one made the lowest empty state another band's, and moved the d states' centre up by up to 0.4 eV and the anion's p down by up to 0.6 in the five where those were compared, while another choice of orbitals often changes a share by 10 to 60% of itself."}, "notes": ["Our DFT code projects the states on free atoms' orbitals, made orthogonal by Löwdin's method, and our own script averages over energy, so counts and shares are approximate.", "A shell's centre is the mean energy of the middle 80% of its filled states, over all its element's atoms, and its marks are the means around their 10% and 90% points. Its count includes its share of the bonds, so a formally empty shell has one too.", "Energies are from the valence-band top, and states are counted down to −12 eV, or −17 for Cl 3p. A shell may have gaps between its marks, so its centre is a mean and needn't be a level. Weight in a distant band can pull a mark far out, and the centre too.", "The U lowers the filled states of the shell that it acts on and raises the empty ones, so these figures depend on its size.", "The shares of the highest filled and the lowest empty state are means over any states that are degenerate with them. Those within 0.3 eV can differ, since a flatter band nearby can outweigh that state.", "The rest of the states lies in shells that aren't named, such as most elements' outer s, or in no orbital, as between the atoms. Most metals' empty p shells aren't projected on, so their neighbours' counts and shares take in part of that weight.", "The remaining notes are on the crystal's structure and ground state.", "In our tests on five chlorides and bromides, the gap in r²SCAN with a U was up to 1.5 eV too narrow.", "r²SCAN+U+rVV10 can choose the wrong magnetic order, or give one to a crystal that really has none.", "Where Cu is beyond divalent, the gap and the moments can be false: r²SCAN with a U gave both to LaCuO₃, whose films are paramagnetic metals (Wang et al., arXiv:2504.07369, 2025)."], "caution": "The crystal's structure or ground state is in some doubt; see the notes after the results.", "values": {"filled_shells": {"Cu 3d": {"electrons_per_atom": 9.3, "centre_eV": -4.13, "lower_mark_eV": -5.8, "upper_mark_eV": -2.6}, "Pd 4d": {"electrons_per_atom": 8.8, "centre_eV": -1.63, "lower_mark_eV": -4.8, "upper_mark_eV": -0.2}, "Cl 3p": {"electrons_per_atom": 5.4, "centre_eV": -3.03, "lower_mark_eV": -5.2, "upper_mark_eV": -0.9}}, "shares_within_0.3_eV_of_the_valence_band_top_percent": {"Pd 4d": 62, "Cl 3p": 35, "Cu 3d": 1, "the rest": 3}, "shares_within_0.3_eV_of_the_conduction_band_bottom_percent": {"Cu 3d": 52, "Cl 3p": 44, "Pd 4d": 1, "the rest": 3}, "shares_of_the_highest_filled_state_percent": {"Pd 4d": 61, "Cl 3p": 35, "Cu 3d": 1, "the rest": 3}, "shares_of_the_lowest_empty_state_percent": {"Cu 3d": 54, "Cl 3p": 41, "Pd 4d": 1, "the rest": 3}}, "structure": {"cell": {"a": 7.356, "b": 6.588, "c": 6.658, "beta": 116.74}, "sites": [["Cu", "2a", 0, 0, 0], ["Pd", "2c", 0, 0, 0.5], ["Cl", "4i", 0.2372, 0, 0.3635], ["Cl", "4i", 0.239, 0, 0.8725]], "relaxed_in": "r²SCAN+U+rVV10 (U = 3 eV on Cu)", "starting_structure": "a calculated one from the Alexandria database"}, "ground_state": {"method": "r²SCAN+U+rVV10", "program": "our DFT code", "energy_above_hull_meV_per_atom": 54, "magnetic_order": "antiferromagnetic"}, "notes_on_the_results": {"notes": ["The remaining notes are on the crystal's structure and ground state.", "The electrons with a U may settle in several states, and this is the lowest that a search found in this cell."]}, "run_times": {"this_property": ["Our DFT code, r²SCAN+U+rVV10 single point with density of states (12 atoms, 140 k-points, 756-point k-mesh for the density of states, spin-polarised): 2.3 min on 16 vCPUs (Intel Xeon)."]}}